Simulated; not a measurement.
{"formula": "CaMgGa", "space_group": "P-62m", "property": "electron–phonon coupling and superconductivity", "method": {"name": "Harmonic phonons and their coupling to the electrons by linear response in r²SCAN, without spin–orbit coupling, and then the isotropic Eliashberg equations, with an assumed μ* of 0.13, the conventional value (arXiv:cond-mat/9604124), which we take at the phonons' root mean square energy", "program": "dft", "known_error": "In our tests on 39 superconductors it gave 0.3 to 5.5 times the measured transition temperature, and typically 1.3 times, on 20 its λ was typically 1.5 times the value inferred from experiment, and a few metals that hardly superconduct, or don't, got transitions of up to 12 K."}, "notes": ["The mesh of phonons stands for a supercell 13 Å wide. The electrons' smearing of 0.4 eV, with which the phonons were calculated, can hide a weak charge-density wave. For the sums over the Fermi surface, the phonons and their coupling were interpolated onto a much denser mesh.", "A transition temperature of zero means that none was found down to 0.1 K.", "Our own script gets the gap at 0 K, which is Δ and not 2Δ, from the isotropic transition by Mitrović's fit, the coherence length from that gap, and the penetration depth from λ and the plasma energy, as means over directions for a crystal without defects."], "caution": "Some of these results are doubtful; see the notes after them.", "values": {"electron_phonon_coupling_lambda": 0.36, "lambda_by_the_element_that_moves": {"Ca": 0.1, "Mg": 0.1, "Ga": 0.16}, "three_lowest_branches_share_of_lambda_percent": 27, "most_strongly_coupled_share_of_the_zone_that_gives_half_of_lambda_percent": 43, "superconducting_temperature_K": 0.11, "superconducting_temperature_at_other_mu_star_K": {"0.10": 0.32, "0.16": 0}, "superconducting_temperature_anisotropic_K": 0.12, "superconducting_temperature_by_mcmillans_formula_K": 0.13, "superconducting_temperature_by_allen_and_dynes_formula_K": 0.13, "superconducting_gap_meV": 0.016, "london_penetration_depth_nm": 56, "coherence_length_nm": 5000, "sommerfeld_coefficient_with_phonon_enhancement_mJ_per_K2_per_mol_of_formula_units": 5.7, "states_of_both_spins_at_fermi_level_per_eV_per_atom": 0.59, "plasma_energy_eV": 4.1, "root_mean_square_fermi_speed_1e6_m_per_s": 0.52, "coupling_weighted_logarithmic_mean_phonon_energy_meV": 14, "coupling_weighted_root_mean_square_phonon_energy_meV": 18, "lambda_times_mean_square_phonon_energy_meV2": 110, "phonon_energy_below_which_half_of_lambda_lies_meV": 15, "highest_phonon_energy_meV": 32}, "structure": {"cell": {"a": 7.679, "c": 4.271}, "sites": [["Ca", "3f", 0.4147, 0, 0], ["Mg", "3g", 0.7566, 0, 0.5], ["Ga", "1a", 0, 0, 0], ["Ga", "2d", "1/3", "2/3", 0.5]], "relaxed_in": "r²SCAN", "starting_structure": "a calculated one from the Alexandria database"}, "ground_state": {"method": "r²SCAN", "program": "dft", "energy_above_hull_meV_per_atom": 0, "magnetic_order": "none"}, "notes_on_the_results": {"notes": ["The anisotropic transition temperature is from equations that let the gap vary over the Fermi surface, and follow the density of states away from the Fermi level. At a quarter of that temperature, the middle 90% of the states at the Fermi level have gaps of 0.014 to 0.021 meV, a spread of 43% of their mean. With a transition under 1 K, that spread is unsure, and isn't among the values.", "With an eighth of the points on the mesh for the Fermi surface, λ comes out within 1%, and the transition within 0.1 K. The full mesh's density of states is within 3% of the converged one. The phonons' own mesh wasn't refined. At q = (0, 0, 0.5) and q = (0.5, 0, 0.5) in the reciprocal axes of the cell that is given, where a distortion would double the primitive cell, the phonons are merely interpolated, so an instability there could be missed."]}, "run_times": {"this_property": ["r²SCAN single point, 2 runs (9 atoms): 13 s (54 k-points) and 39 s (588 k-points) on 4 vCPUs (Intel Xeon).", "r²SCAN relaxation (9 atoms, 225 k-points, 2 steps): 23 s on 4 vCPUs (Intel Xeon).", "r²SCAN DFPT electron–phonon coupling with its ground state, Boltzmann resistivity and Eliashberg equations (9 atoms, 324 k-points, 12-point q-mesh, 6,144-point fine k- and q-mesh): 13 min on 60 vCPUs (Intel Xeon).", "Together these used 13 vCPU-hours."]}}